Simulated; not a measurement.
{"formula": "CuP2", "space_group": "P2_1/c", "property": "lattice thermal conductivity", "of": {"temperature_K": 600}, "method": {"name": "the phonons' Boltzmann equation with three-phonon, four-phonon and isotope scattering, and wave-like tunnelling between branches, on forces from r²SCAN", "program": "The DFT code, phono3py 4.13 and FourPhonon 1.3, with our own scripts for the force constants", "known_error": "In our test of r²SCAN near 300 K on 7 crystals with such strongly damped phonons, it was typically a factor of 1.4 from the measured value, and mostly too low."}, "notes": ["The conductivity is a mean over directions, for the perfect lattice as it is at 0 K, whether or not that survives to this temperature.", "The force constants were fitted to the forces in 118 randomly displaced supercells, with Born charges found by perturbation theory with r²SCAN.", "The strongest bonds set the cubic forces' share, which says little of a loosely held atom.", "The carriers' medians are weighted by the heat that each mode carries, and that of the free path needn't be the product of the other two. These medians follow whichever modes still carry the heat, so more scattering can raise them.", "Branches are counted from the lowest at each wavevector.", "The phonons' mesh has 693 wavevectors, and a listed mode's share of the heat is that of all its equivalent wavevectors together. The modes nearest Γ also stand for the longer waves that the mesh misses, so their shares, and those of the lowest frequencies, depend on the mesh. The four-phonon rates are sampled at random, so the lifetime and share of a mode that is scattered mostly that way can be far off.", "Tunnelling between branches is in the conductivity, and is left out of the shares of the heat and of the medians.", "The grains' walls are taken to scatter every phonon. The values by axis within one grain have the bulk crystal's tunnelling.", "An element's sites are numbered in the order in which the structure lists them.", "Wavevectors q are in the reciprocal axes of the conventional cell."], "caution": "Some of these results are doubtful; see the notes after them.", "values": {"conductivity_W_per_m_K": 1.4, "conductivity_by_axis_W_per_m_K": {"a": 1.5, "b": 1.2, "c": 1.5}, "principal_conductivities_W_per_m_K": [1.2, 1.2, 1.6], "isotopically_pure_conductivity_W_per_m_K": 1.4, "conductivity_in_100_nm_grains_W_per_m_K": 1.1, "conductivity_by_axis_within_one_100_nm_grain_W_per_m_K": {"a": 1.2, "b": 1.0, "c": 1.2}, "frequency_below_which_heat_is_carried_in_100_nm_grains_cm-1": {"50%": 53, "90%": 175}, "percent_of_heat_by_the_lowest_three_branches_in_100_nm_grains": 77, "lattice_thermal_diffusivity_mm2_per_s": 0.54, "isochoric_heat_capacity_MJ_per_m3_K": 2.49, "heat_carriers": {"median_free_path_nm": 22, "median_speed_km_per_s": 3.4, "median_lifetime_ps": 6.5, "percent_of_heat_capacity_that_carries_half_the_heat": 0.29}, "frequency_below_which_heat_is_carried_cm-1": {"50%": 51, "90%": 162}, "percent_of_heat_by_frequency_cm-1": {"0 to 25": 4, "25 to 50": 42, "50 to 75": 33, "75 to 100": 3, "100 to 125": 4, "125 to 150": 1, "150 to 175": 5, "175 to 200": 2, "200 to 225": 2, "over 225": 4}, "percent_of_heat_by_branch": {"1": 27, "2": 29, "3": 26, "4": 0, "5": 1, "6": 1, "7 to 36": 17}, "modes_that_carry_the_most_heat": [{"branch": 3, "at": "q = (1/9, 0, −1/7)", "equivalent_wavevectors": 2, "frequency_cm-1": 51, "speed_km_per_s": 6.3, "lifetime_ps": 15, "percent_of_heat": 6.2}, {"branch": 3, "at": "q = (1/9, 0, 0)", "equivalent_wavevectors": 2, "frequency_cm-1": 45, "speed_km_per_s": 6.2, "lifetime_ps": 12, "percent_of_heat": 5.0}, {"branch": 3, "at": "q = (0, 1/11, 0)", "equivalent_wavevectors": 2, "frequency_cm-1": 38, "speed_km_per_s": 5.8, "lifetime_ps": 12, "percent_of_heat": 4.2}, {"branch": 2, "at": "q = (0, 0, 1/7)", "equivalent_wavevectors": 2, "frequency_cm-1": 29, "speed_km_per_s": 4.5, "lifetime_ps": 17, "percent_of_heat": 3.6}, {"branch": 1, "at": "q = (1/9, 0, 0)", "equivalent_wavevectors": 2, "frequency_cm-1": 23, "speed_km_per_s": 3.9, "lifetime_ps": 17, "percent_of_heat": 2.7}, {"branch": 2, "at": "q = (1/9, 1/11, 0)", "equivalent_wavevectors": 4, "frequency_cm-1": 36, "speed_km_per_s": 4.0, "lifetime_ps": 9.2, "percent_of_heat": 2.6}, {"branch": 2, "at": "q = (0, 1/11, 1/7)", "equivalent_wavevectors": 4, "frequency_cm-1": 36, "speed_km_per_s": 4.0, "lifetime_ps": 8.1, "percent_of_heat": 2.2}, {"branch": 3, "at": "q = (0, 0, 1/7)", "equivalent_wavevectors": 2, "frequency_cm-1": 39, "speed_km_per_s": 5.5, "lifetime_ps": 6.5, "percent_of_heat": 2.0}], "heat_capacity_weighted_anharmonic_linewidth_percent_of_frequency": 7.6, "that_linewidth_without_four_phonon_scattering_percent": 4.0, "cubic_forces_at_classical_thermal_displacements_percent_of_harmonic": 25, "four_phonon_percent_of_heat_carrying_phonons_scattering": 32, "tunnelling_percent_of_conductivity": 18}, "structure": {"cell": {"a": 5.769, "b": 4.793, "c": 7.506, "beta": 112.53}, "sites": [["Cu", "4e", 0.1459, 0.0398, 0.42], ["P", "4e", 0.2448, 0.7202, 0.6996], ["P", "4e", 0.4072, 0.1164, 0.0807]], "relaxed_in": "r²SCAN", "starting_structure": "a measured one from the Crystallography Open Database"}, "ground_state": {"method": "r²SCAN", "program": "dft", "energy_above_hull_meV_per_atom": 0, "magnetic_order": "none"}, "notes_on_the_results": {"notes": ["The direction of the lowest principal value lies 32° from the normal to a and b.", "The conductivity would be 51% higher without four-phonon scattering, and unchanged in the relaxation-time approximation.", "Our own correction for the longest sound waves, which phono3py's mesh samples poorly, gives 16% of the conductivity.", "Tunnelling isn't calculated again for the mean values without four-phonon scattering, with one isotope of each element and in grains, but is held at 0.24 W/(m K).", "By the fitted force constants, the lowest optical mode at Γ is 89 cm⁻¹, with 83% of its kinetic energy on Cu and 17% on P; and the lowest mode of the waves that double the cell, at q = (1/2, 0, 0), is 69 cm⁻¹, moving the atoms mostly along b, with 68% of its kinetic energy on Cu and 32% on P (19% on P2 and 13% on P1).", "At 600 K its phonons are strongly damped. Heat then also shifts their frequencies, which is left out, and can change the value by a third or more.", "A separate calculation of its harmonic spectrum, by frozen waves, found no imaginary mode at its own wavevectors.", "The remaining notes are on the crystal's structure and ground state.", "At its size, the gap in r²SCAN is typically 20 to 40% too narrow, by our tests, and can be under half the real one."]}, "run_times": {"this_property": ["Drawing of randomly displaced supercells: 2 s on 4 vCPUs (Intel Xeon).", "r²SCAN single point, 46 runs: from 11 s (36 atoms, 12 k-points) to 88 s (60 atoms, 12 k-points) on 4 vCPUs, summing to 27 min.", "r²SCAN single point, 75 runs: from 6 s (36 atoms, 18 k-points) to 30 s (60 atoms, 2×2×2 k-mesh) on 16 vCPUs, summing to 14 min.", "r²SCAN single point (60 atoms, 20 k-points): 3 s on one H100 GPU.", "r²SCAN DFPT permittivity and Born charges with their ground state (12 atoms, 120 k-points, further k-points of its own for the field's response): 61 s on 16 vCPUs (AMD EPYC).", "phono3py and FourPhonon, phonon Boltzmann transport with three-phonon scattering and randomly sampled four-phonon processes, after a fit of force constants to given forces (12 atoms, 693 three-phonon q-points): 6.6 min on 16 vCPUs (AMD EPYC).", "Together these used 7.4 vCPU-hours and 3 s of an H100."]}}